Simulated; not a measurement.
{"formula": "Cs3Li2F6", "space_group": "I4/mmm", "property": "plasma frequency and Fermi velocity", "method": {"name": "r²SCAN", "program": "The DFT code and BoltzTraP2 26.3.1", "known_error": "In our tests on 28 metals, its plasma frequencies missed the measured ones by 13% in the median and were mostly too high, most of all in the magnets Fe and FeSn, at 1.7 and 2.6 times the measured."}, "notes": ["BoltzTraP2 interpolated the bands from 456 irreducible k-points. The sums over the Fermi surface are at 300 K, without spin–orbit coupling, averaged over magnetic domains. The plasma frequency is Drude's, unscreened. All electrons are taken to have one mean free path λ, which isn't calculated. Correlations that make electrons heavier are left out.", "These are the figures of the magnetic order that is given, and can change much with that order.", "The remaining notes are on the crystal's structure and ground state.", "r²SCAN can give a metal moments that are too large, or that the real one lacks, and can choose the wrong order."], "caution": "Some of these results are doubtful; see the notes after them.", "structure": {"cell": {"a": 4.128, "c": 24.094}, "sites": [["Cs", "2a", 0, 0, 0], ["Cs", "4e", 0, 0, 0.1841], ["Li", "4e", 0, 0, 0.3922], ["F", "4e", 0, 0, 0.3147], ["F", "8g", 0, 0.5, 0.0901]], "relaxed_in": "r²SCAN", "starting_structure": "a calculated one from the Alexandria database"}, "values": {"plasma_frequency_eV": 1.35, "rms_fermi_velocity_1e5_m_per_s": 1.82, "resistivity_times_mean_free_path_1e-16_ohm_m2": 50.7, "lowest_plasma_frequency_eV": 0.07, "highest_plasma_frequency_eV": 1.65, "resistivity_times_mean_free_path_along_best_axis_1e-16_ohm_m2": 33.9, "resistivity_times_mean_free_path_along_worst_axis_1e-16_ohm_m2": null, "spin_polarisation_of_current_percent": -100}, "ground_state": {"method": "r²SCAN", "program": "dft", "energy_above_hull_meV_per_atom": 80, "magnetic_order": "ferromagnetic", "kind_of_order_is_decided_in_this_method": false}, "notes_on_the_results": {"notes": ["The plasma frequency is 1.65 eV in the ab plane and 0.07 along c, with a root mean square of 1.35.", "The resistivity times λ is 33.9 × 10⁻¹⁶ Ω m² in the ab plane and 14000 along c, with a harmonic mean of 50.7. A product of over 999 isn't given as a value, since it is only rough, and the k-mesh's noise can make it far too low.", "The mean plasma frequency is 0.00 eV for the majority spin and 1.35 eV for the minority spin, which add in squares. In these sums the two spins have 0.00 and 0.39 states per eV and atom. With one relaxation time, the current's spin polarisation is 100%, in favour of the minority spin.", "A plasma frequency under 0.2 eV may be mostly the k-mesh's noise.", "The remaining notes are on the crystal's structure and ground state.", "The magnetic order is undecided, since the lowest states are too close to rank with confidence.", "A distortion to a lower symmetry strains the crystal by up to 2.9%, which is averaged out in the structure that is given.", "The crystal's carriers and moments are those of holes in its anions' p bands. A functional without exact exchange spreads such holes too far, and so can a hybrid on the same symmetric structure. A real crystal would probably trap them, on single anions or in bonds between two, and not be a magnetic metal."]}, "run_times": {"this_property": ["r²SCAN single point with band energies, 5 runs (11 atoms, 495 k-points, spin-polarised): from 25 s (bands at 70 k-points) to 67 s (bands at 320 k-points) on 16 vCPUs (Intel Xeon), summing to 3.7 min.", "BoltzTraP2, band interpolation and Boltzmann transport, 3 runs (11 atoms, 12 bands): from 3 s (70 irreducible k-points) to 5 s (456 irreducible k-points) on 4 vCPUs (AMD EPYC), summing to 12 s.", "Together these used 59 vCPU-minutes."]}}